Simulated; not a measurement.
{"formula": "Y4MgAgZn2", "space_group": "R-3m", "property": "Bader charges", "method": {"name": "r²SCAN, with Bader's analysis of the density", "program": "our DFT code", "known_error": "In our tests on over 100 crystals, our DFT code's and VASP's mean charges of an element differed by 0.01 e in the median, and by about 0.3 e at most, in perchlorates, where our DFT code's match a calculation with all the electrons."}, "notes": ["Sites are numbered by element in the order of the structure's list, and are given only where an element's atoms differ by 0.05 e or more.", "A Bader charge is not an oxidation state: in a salt it's usually smaller, and in an alloy it also counts how the atoms share the space.", "Our own script averages the atoms' charges, and gives any maximum of the density on a bond between two like atoms of a non-metal or metalloid to those atoms.", "Electrons between the atoms, as in an electride, count as an atom's unless the density has a maximum there."], "values": {"mean_charges_e": {"Y": 1.41, "Mg": 0.21, "Ag": -1.82, "Zn": -2.02}, "charges_of_unlike_sites_e": {"Y1": 1.46, "Y2": 1.36}, "mean_basin_volumes_Å3": {"Y": 18.7, "Mg": 18.0, "Ag": 32.2, "Zn": 33.5}}, "structure": {"cell": {"a": 5.142, "c": 25.185}, "sites": [["Y", "6c", 0, 0, 0.1283], ["Y", "6c", 0, 0, 0.3795], ["Mg", "3a", 0, 0, 0], ["Ag", "3b", 0, 0, 0.5], ["Zn", "6c", 0, 0, 0.2574]], "relaxed_in": "r²SCAN", "starting_structure": "a calculated one from the Alexandria database"}, "ground_state": {"method": "r²SCAN", "program": "our DFT code", "energy_above_hull_meV_per_atom": 16, "magnetic_order": "none"}, "run_times": {"this_property": ["Our DFT code, r²SCAN single point with Bader charges (8 atoms, 500 k-points): 23 s on 4 vCPUs (Intel Xeon)."]}}